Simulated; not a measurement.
{"formula": "K3TlS3", "space_group": "C2/m", "property": "refractive index and optical absorption", "method": {"name": "r²SCAN+rVV10 by independent particles, moved to HSE06's gap, without excitons, local fields, phonons or spin–orbit coupling", "program": "dft", "known_error": "In our tests on 54 crystals with direct gaps over 1.2 eV, it missed the refractive index measured below the gap by 3% on average, while Abbe numbers were about a quarter too high, and absorption near the edge was often only half the measured."}, "notes": ["If p, d or f levels of Tl form a band edge, spin–orbit coupling mixes them, which can shrink the spread between polarisations.", "The onsets share the error of HSE06's gap. In our tests on 150 semiconductors to which it gave 1 to 4 eV, HSE06 missed the measured gap by 0.3 eV on average, and was up to about 1 eV too narrow in ionic ones.", "The remaining notes are on the crystal's structure and ground state.", "The gap in r²SCAN+rVV10 is typically 20 to 30% too narrow, by our tests."], "structure": {"cell": {"a": 8.708, "b": 13.233, "c": 7.57, "beta": 99.08}, "sites": [["K", "4g", 0, 0.1751, 0], ["K", "4h", 0, 0.2347, 0.5], ["K", "4i", 0.3916, 0, 0.1422], ["Tl", "4i", 0.1923, 0, 0.6425], ["S", "4i", 0.0997, 0, 0.3013], ["S", "8j", 0.1883, 0.3438, 0.2207]], "relaxed_in": "r²SCAN+rVV10", "starting_structure": "a calculated one from the Open Quantum Materials Database"}, "values": {"refractive_index_at_long_wavelengths": 2.01, "electronic_permittivity": 4.04, "refractive_index_at_589_nm": 2.13, "refractive_index_at_589_nm_by_polarisation": {"at 32° from a": 2.01, "along b": 2.18, "at 41° from c": 2.2}, "birefringence_at_long_wavelengths": 0.144, "birefringence_at_589_nm": 0.192, "abbe_number": 9.1, "onset_of_direct_absorption_at_1_per_μm_eV": 2.91, "onset_above_band_gap_eV": 0.04, "onset_of_direct_absorption_at_10_per_μm_eV": 3.33, "direct_absorption_at_589_nm_per_μm": 0, "efficiency_of_an_ideal_solar_cell_0.5_μm_thick_by_direct_absorption_percent": 5.7}, "ground_state": {"method": "r²SCAN+rVV10", "program": "dft", "energy_above_hull_meV_per_atom": 0, "magnetic_order": "none"}, "notes_on_the_results": {"notes": ["Every transition is moved up by 0.65 eV, which makes the least direct gap 2.87 eV, as in HSE06. That is also its band gap.", "The transition across r²SCAN+rVV10's least direct gap, at Γ, is allowed: its Kane energy 2|p|²/m is 1.42 eV, as a mean over polarisations. Another strong transition lies only 0.07 eV higher, and isn't counted.", "Some polarisation reaches 1 per μm at 2.87 eV, and at 3.02 eV all of them do, a spread of 0.15 eV. The first polarisation lies at 46° from c and the last at 33° from a, 86° apart.", "Up to 10 eV, the mean ε₂, smoothed by 0.1 eV, has peaks of 3.5 at 3.8 eV, 3.9 at 4.9 eV, 4.6 at 6.4 eV and 5.1 at 7.6 eV.", "Sunlight (AM1.5G) offers 2.6 mA/cm² above the band gap of 2.87 eV, of which a film 500 nm thick on a mirror, with no reflection at its front, absorbs 2.4. With only the radiative loss of a perfect absorber with that gap, a film's efficiency would be 5.7%."]}, "run_times": {"this_property": ["HSE06 single point with band energies (14 atoms, 3×3×3 k-mesh, bands at 5 k-points): 33 s on 16 vCPUs (Intel Xeon).", "r²SCAN+rVV10 single point with independent-particle optics (14 atoms, 48 k-points, 134 bands, k·p interpolation between the k-points): 37 s on 4 vCPUs (AMD EPYC).", "r²SCAN+rVV10 single point with independent-particle optics (14 atoms, 48 k-points, 1 k-point for the optics, 27 empty bands): 28 s on 4 vCPUs (AMD EPYC).", "Together these used 13 vCPU-minutes."]}}